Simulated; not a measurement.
{"series": "Wet etching of Si(NH₂)₃–NH₂, with 6 further water molecules", "what_changes": "the etchant", "about": "These values are gathered from the members' own records, and the series may have further members that aren't given here. A pair of members is compared in the methods that have both. The methods disagree on it if two put it in opposite orders, each by more than any stated margin, and it's otherwise too close to tell if one is within that margin. Signs are counted likewise. A percentage is null where the mean size is within the margin. Agreement between methods doesn't show that they're right.", "quantities": [{"quantity": "the free-energy barrier at 25 °C, in kJ/mol, as the largest rise from the separate reactants, their complex or an intermediate", "methods_and_checks": ["Each cluster is a free molecule, whose name gives the bond that breaks after a dash, or as atoms 1 and 2 of its SMILES, and one step's rate isn't a film's etch rate. The functionals' values are def2-TZVPD single points by PySCF 2.15.1, in SMD water unless another continuum is named, on B3LYP-D4's structures, which a learned potential proposed, and with B3LYP-D4's vibrations. Any CCSD(T) is Psi4 1.11's DLPNO, with MP2's correction to the basis limit and ωB97M-V's solvation. The separate reactants are the cluster alone, and the etchant with its waters, each at 1 mol/L but for water, which is pure. Every method's barrier is along the path whose top is the lowest found by ωB97M-V, though it may start from a minimum beside that path, and every method's highest free energy is on that same path, which needn't be the lowest by the other methods. These calculations missed their check against measurements. ωB97M-V's barriers are 13 kJ/mol (17%) off on average for molecules in water, and order 49 of 53 clearly different pairs rightly, but its differences are about as far off as the measured ones are large. Against films' etch rates it's 27 kJ/mol (30%) off for Si, Ge and their compounds, and 44 (54%) too low for metals' oxides. It orders only 24 of 35 clear pairs of films rightly, and wrongly makes nitride faster than silica in dilute HF, and Ge slower than Si in H₂O₂.", {"for": ["OH⁻", "H₃O⁺ (hydrolysis)"], "about": "Water's own path also runs in such a bath, so a barrier above water's doesn't mean that this etchant slows the step."}], "members": [{"member": "water", "note": "Associative.", "ωB97M-V": 71.0, "PBE0-D3(BJ)": 65.1, "r²SCAN-D4": 56.8, "LC-ωPBE-D3(BJ)": 63.8, "ωB97M-V in C-PCM": 86.9}, {"member": "OH⁻", "note": "Associative.", "ωB97M-V": 61.3, "PBE0-D3(BJ)": 55.8, "r²SCAN-D4": 53.7, "LC-ωPBE-D3(BJ)": 61.1, "ωB97M-V in C-PCM": 71.9}, {"member": "H₃O⁺ (hydrolysis)", "note": "Associative.", "ωB97M-V": 38.8, "PBE0-D3(BJ)": 40.1, "r²SCAN-D4": 42.0, "LC-ωPBE-D3(BJ)": 43.4, "ωB97M-V in C-PCM": 30.6}, {"member": "HF", "note": "Associative.", "ωB97M-V": 25.0, "PBE0-D3(BJ)": 28.2, "r²SCAN-D4": 25.9, "LC-ωPBE-D3(BJ)": 26.7, "ωB97M-V in C-PCM": 33.2}, {"member": "F⁻", "note": "Associative.", "ωB97M-V": 63.3, "PBE0-D3(BJ)": 55.8, "r²SCAN-D4": 51.5, "LC-ωPBE-D3(BJ)": 64.7, "ωB97M-V in C-PCM": 67.7}, {"member": "HF₂⁻", "note": "Associative.", "ωB97M-V": 22.7, "PBE0-D3(BJ)": 27.4, "r²SCAN-D4": 26.4, "LC-ωPBE-D3(BJ)": 28.8, "ωB97M-V in C-PCM": 39.9}, {"member": "H₃PO₄", "note": "Associative.", "ωB97M-V": 40.7, "PBE0-D3(BJ)": 46.9, "r²SCAN-D4": 47.0, "LC-ωPBE-D3(BJ)": 48.0, "ωB97M-V in C-PCM": 36.1}], "agreement": {"margin": 4.0, "all methods": {"on_each_member's_sign": {"agree": 7, "disagree": 0}, "on_each_pair's_order": {"agree": 12, "disagree": 1, "too_close_to_tell": 8}}, "PBE0-D3(BJ) against ωB97M-V": {"on_each_member's_sign": {"agree": 7, "disagree": 0}, "on_each_pair's_order": {"agree": 18, "disagree": 0, "too_close_to_tell": 3}, "mean_difference": -0.5, "mean_absolute_difference_as_percent_of_the_mean_size": 10.6, "mean_absolute_difference_in_changes_between_members_as_percent_of_their_mean_size": 29.1}, "r²SCAN-D4 against ωB97M-V": {"on_each_member's_sign": {"agree": 7, "disagree": 0}, "on_each_pair's_order": {"agree": 17, "disagree": 0, "too_close_to_tell": 4}, "mean_difference": -2.79, "mean_absolute_difference_as_percent_of_the_mean_size": 14.8, "mean_absolute_difference_in_changes_between_members_as_percent_of_their_mean_size": 42.3}, "LC-ωPBE-D3(BJ) against ωB97M-V": {"on_each_member's_sign": {"agree": 7, "disagree": 0}, "on_each_pair's_order": {"agree": 16, "disagree": 0, "too_close_to_tell": 5}, "mean_difference": 1.96, "mean_absolute_difference_as_percent_of_the_mean_size": 8.8, "mean_absolute_difference_in_changes_between_members_as_percent_of_their_mean_size": 24.3}, "ωB97M-V in C-PCM against ωB97M-V": {"on_each_member's_sign": {"agree": 7, "disagree": 0}, "on_each_pair's_order": {"agree": 14, "disagree": 1, "too_close_to_tell": 6}, "mean_difference": 6.21, "mean_absolute_difference_as_percent_of_the_mean_size": 21.4, "mean_absolute_difference_in_changes_between_members_as_percent_of_their_mean_size": 50.6}}}, {"quantity": "the path's highest free energy above the separate reactants at 25 °C, in kJ/mol", "methods_and_checks": ["Each cluster is a free molecule, whose name gives the bond that breaks after a dash, or as atoms 1 and 2 of its SMILES, and one step's rate isn't a film's etch rate. The functionals' values are def2-TZVPD single points by PySCF 2.15.1, in SMD water unless another continuum is named, on B3LYP-D4's structures, which a learned potential proposed, and with B3LYP-D4's vibrations. Any CCSD(T) is Psi4 1.11's DLPNO, with MP2's correction to the basis limit and ωB97M-V's solvation. The separate reactants are the cluster alone, and the etchant with its waters, each at 1 mol/L but for water, which is pure. Every method's barrier is along the path whose top is the lowest found by ωB97M-V, though it may start from a minimum beside that path, and every method's highest free energy is on that same path, which needn't be the lowest by the other methods. These calculations missed their check against measurements. ωB97M-V's barriers are 13 kJ/mol (17%) off on average for molecules in water, and order 49 of 53 clearly different pairs rightly, but its differences are about as far off as the measured ones are large. Against films' etch rates it's 27 kJ/mol (30%) off for Si, Ge and their compounds, and 44 (54%) too low for metals' oxides. It orders only 24 of 35 clear pairs of films rightly, and wrongly makes nitride faster than silica in dilute HF, and Ge slower than Si in H₂O₂.", {"for": ["OH⁻", "H₃O⁺ (hydrolysis)"], "about": "Water's own path also runs in such a bath, so a barrier above water's doesn't mean that this etchant slows the step."}], "members": [{"member": "water", "ωB97M-V": 71.0, "PBE0-D3(BJ)": 62.0, "r²SCAN-D4": 56.8, "LC-ωPBE-D3(BJ)": 63.8, "ωB97M-V in C-PCM": 86.9}, {"member": "OH⁻", "ωB97M-V": 61.3, "PBE0-D3(BJ)": 55.8, "r²SCAN-D4": 53.7, "LC-ωPBE-D3(BJ)": 61.1, "ωB97M-V in C-PCM": 71.9}, {"member": "H₃O⁺ (hydrolysis)", "ωB97M-V": -5.2, "PBE0-D3(BJ)": -10.0, "r²SCAN-D4": -8.7, "LC-ωPBE-D3(BJ)": -7.7, "ωB97M-V in C-PCM": 2.1}, {"member": "HF", "ωB97M-V": 12.0, "PBE0-D3(BJ)": 11.4, "r²SCAN-D4": 6.5, "LC-ωPBE-D3(BJ)": 11.8, "ωB97M-V in C-PCM": 31.4}, {"member": "F⁻", "ωB97M-V": 63.3, "PBE0-D3(BJ)": 55.8, "r²SCAN-D4": 51.5, "LC-ωPBE-D3(BJ)": 64.7, "ωB97M-V in C-PCM": 67.7}, {"member": "HF₂⁻", "ωB97M-V": 20.3, "PBE0-D3(BJ)": 17.8, "r²SCAN-D4": 14.2, "LC-ωPBE-D3(BJ)": 15.7, "ωB97M-V in C-PCM": 39.9}, {"member": "H₃PO₄", "ωB97M-V": 1.4, "PBE0-D3(BJ)": -1.7, "r²SCAN-D4": -1.9, "LC-ωPBE-D3(BJ)": -4.7, "ωB97M-V in C-PCM": 26.4}], "agreement": {"margin": 4.0, "all methods": {"on_each_member's_sign": {"agree": 5, "disagree": 1, "too_close_to_tell": 1}, "on_each_pair's_order": {"agree": 16, "disagree": 0, "too_close_to_tell": 5}}, "PBE0-D3(BJ) against ωB97M-V": {"on_each_member's_sign": {"agree": 6, "disagree": 0, "too_close_to_tell": 1}, "on_each_pair's_order": {"agree": 20, "disagree": 0, "too_close_to_tell": 1}, "mean_difference": -4.71, "mean_absolute_difference_as_percent_of_the_mean_size": 14.1, "mean_absolute_difference_in_changes_between_members_as_percent_of_their_mean_size": 9.4}, "r²SCAN-D4 against ωB97M-V": {"on_each_member's_sign": {"agree": 6, "disagree": 0, "too_close_to_tell": 1}, "on_each_pair's_order": {"agree": 19, "disagree": 0, "too_close_to_tell": 2}, "mean_difference": -7.43, "mean_absolute_difference_as_percent_of_the_mean_size": 22.2, "mean_absolute_difference_in_changes_between_members_as_percent_of_their_mean_size": 12.8}, "LC-ωPBE-D3(BJ) against ωB97M-V": {"on_each_member's_sign": {"agree": 6, "disagree": 0, "too_close_to_tell": 1}, "on_each_pair's_order": {"agree": 16, "disagree": 0, "too_close_to_tell": 5}, "mean_difference": -2.77, "mean_absolute_difference_as_percent_of_the_mean_size": 9.5, "mean_absolute_difference_in_changes_between_members_as_percent_of_their_mean_size": 10.5}, "ωB97M-V in C-PCM against ωB97M-V": {"on_each_member's_sign": {"agree": 5, "disagree": 0, "too_close_to_tell": 2}, "on_each_pair's_order": {"agree": 20, "disagree": 0, "too_close_to_tell": 1}, "mean_difference": 14.6, "mean_absolute_difference_as_percent_of_the_mean_size": 43.6, "mean_absolute_difference_in_changes_between_members_as_percent_of_their_mean_size": 23.7}}}, {"quantity": "the free energy of the whole reaction with the neutral reagent, between separate molecules with no explicit water at 25 °C, in kJ/mol", "methods_and_checks": ["Each cluster is a free molecule, whose name gives the bond that breaks after a dash, or as atoms 1 and 2 of its SMILES, and one step's rate isn't a film's etch rate. The functionals' values are def2-TZVPD single points by PySCF 2.15.1, in SMD water unless another continuum is named, on B3LYP-D4's structures, which a learned potential proposed, and with B3LYP-D4's vibrations. Any CCSD(T) is Psi4 1.11's DLPNO, with MP2's correction to the basis limit and ωB97M-V's solvation. The separate reactants are the cluster alone, and the etchant with its waters, each at 1 mol/L but for water, which is pure.", "Against eight measured equilibria, ωB97M-V's net reactions are 28 kJ/mol (109%) too favourable for the four in which HF replaces a borate's OH, and 6 (47%) off on average for the rest.", {"for": ["HF"], "about": "Against the NBS tables (Wagman et al., J. Phys. Chem. Ref. Data 11, Suppl. 2, 1982), ωB97M-V in SMD hydrates a lone HF 14 kJ/mol (43%) too weakly, and a water 4 kJ/mol (16%) too strongly, which by itself makes the side with HF too high."}], "members": [{"member": "water", "ωB97M-V": -51.2, "PBE0-D3(BJ)": -48.8, "r²SCAN-D4": -53.6, "LC-ωPBE-D3(BJ)": -48.7, "CCSD(T)": -50.5, "ωB97M-V in C-PCM": -54.9}, {"member": "HF", "ωB97M-V": -97.4, "PBE0-D3(BJ)": -93.3, "r²SCAN-D4": -100.8, "LC-ωPBE-D3(BJ)": -94.6, "CCSD(T)": -95.3, "ωB97M-V in C-PCM": -98.0}, {"member": "H₃PO₄", "note": "The form of N[Si](N)(N)OP(=O)(O)O that is used has NH₃(Si) and O(P) in place of the named form's NH₂(Si) and OH(P), since none was found that is clearly lower by ωB97M-V.", "ωB97M-V": -85.9, "PBE0-D3(BJ)": -88.6, "r²SCAN-D4": -91.3, "LC-ωPBE-D3(BJ)": -91.4, "CCSD(T)": -85.3, "ωB97M-V in C-PCM": -76.3}], "agreement": {"margin": 4.0, "all methods": {"on_each_member's_sign": {"agree": 3, "disagree": 0}, "on_each_pair's_order": {"agree": 2, "disagree": 0, "too_close_to_tell": 1}}, "PBE0-D3(BJ) against ωB97M-V": {"on_each_member's_sign": {"agree": 3, "disagree": 0}, "on_each_pair's_order": {"agree": 3, "disagree": 0}, "mean_difference": 1.27, "mean_absolute_difference_as_percent_of_the_mean_size": 3.9, "mean_absolute_difference_in_changes_between_members_as_percent_of_their_mean_size": 14.7}, "r²SCAN-D4 against ωB97M-V": {"on_each_member's_sign": {"agree": 3, "disagree": 0}, "on_each_pair's_order": {"agree": 3, "disagree": 0}, "mean_difference": -3.73, "mean_absolute_difference_as_percent_of_the_mean_size": 4.8, "mean_absolute_difference_in_changes_between_members_as_percent_of_their_mean_size": 6.5}, "LC-ωPBE-D3(BJ) against ωB97M-V": {"on_each_member's_sign": {"agree": 3, "disagree": 0}, "on_each_pair's_order": {"agree": 2, "disagree": 0, "too_close_to_tell": 1}, "mean_difference": -0.0667, "mean_absolute_difference_as_percent_of_the_mean_size": 4.6, "mean_absolute_difference_in_changes_between_members_as_percent_of_their_mean_size": 18.0}, "CCSD(T) against ωB97M-V": {"on_each_member's_sign": {"agree": 3, "disagree": 0}, "on_each_pair's_order": {"agree": 3, "disagree": 0}, "mean_difference": 1.13, "mean_absolute_difference_as_percent_of_the_mean_size": 1.4, "mean_absolute_difference_in_changes_between_members_as_percent_of_their_mean_size": 3.2}, "ωB97M-V in C-PCM against ωB97M-V": {"on_each_member's_sign": {"agree": 3, "disagree": 0}, "on_each_pair's_order": {"agree": 3, "disagree": 0}, "mean_difference": 1.77, "mean_absolute_difference_as_percent_of_the_mean_size": 5.9, "mean_absolute_difference_in_changes_between_members_as_percent_of_their_mean_size": 28.8}}}]}